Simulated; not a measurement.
{"formula": "Al2O3", "space_group": "C2/m", "property": "orbital make-up of the electronic states", "method": {"name": "r²SCAN, with Löwdin's projections of the states", "program": "our DFT code", "known_error": "In our tests on 61 crystals, our DFT code and VASP agreed within 0.05 eV on a centre and 1 point on a share nine times in ten, but another choice of orbitals often changes a share by 10 to 60% of itself, and typically moves a centre by 0.1 eV, or by 0.3 for an early metal's d and 0.7 for a metal's p."}, "notes": ["Our DFT code projects the states on free atoms' orbitals, made orthogonal by Löwdin's method, and our own script averages over energy, so counts and shares are approximate.", "A shell's centre is the mean energy of the middle 80% of its filled states, over all its element's atoms, and its marks are the means around their 10% and 90% points. Its count includes its share of the bonds, so a formally empty shell has one too.", "What a shell has below the lowest energy that is counted, as in the 2s bands of N, O and F, is left out, so its count can be short.", "Energies are from the valence-band top, and states are counted down to −12 eV. A shell may have gaps between its marks, so its centre is a mean and needn't be a level. Weight in a distant band can pull a mark far out, and the centre too.", "The shares of the highest filled and the lowest empty state are means over any states that are degenerate with them. Those within 0.3 eV can differ, since a flatter band nearby can outweigh that state.", "The remaining notes are on the crystal's structure and ground state.", "A crystal with this formula and space group has been made, but this one began from another, predicted structure, and needn't have the same arrangement of atoms.", "The gap in r²SCAN is typically 20 to 30% too narrow, by our tests."], "caution": "Some of these results are doubtful; see the notes after them.", "values": {"filled_shells": {"Al 3p": {"electrons_per_atom": 0.7, "centre_eV": -3.57, "lower_mark_eV": -5.3, "upper_mark_eV": -1.5}, "O 2p": {"electrons_per_atom": 5.2, "centre_eV": -2.52, "lower_mark_eV": -5.3, "upper_mark_eV": -0.6}}, "shares_within_0.3_eV_of_the_valence_band_top_percent": {"O 2p": 96, "Al 3p": 2, "the rest": 2}, "shares_within_0.3_eV_of_the_conduction_band_bottom_percent": {"Al 3p": 9, "O 2p": 2, "the rest": 89}, "shares_of_the_highest_filled_state_percent": {"O 2p": 96, "Al 3p": 2, "the rest": 2}, "shares_of_the_lowest_empty_state_percent": {"Al 3p": 2, "the rest": 98}}, "structure": {"cell": {"a": 9.738, "b": 3.261, "c": 7.147, "beta": 104.64}, "sites": [["Al", "4i", 0.115, 0, 0.4313], ["Al", "4i", 0.238, 0, 0.8433], ["O", "4i", 0.0734, 0, 0.6664], ["O", "4i", 0.1923, 0, 0.0869], ["O", "4i", 0.3242, 0, 0.6234]], "relaxed_in": "r²SCAN", "starting_structure": "a calculated one from the Alexandria database"}, "ground_state": {"method": "r²SCAN", "program": "our DFT code", "energy_above_hull_meV_per_atom": 88, "magnetic_order": "none"}, "notes_on_the_results": {"notes": ["The rest of the states lies in shells that aren't named, such as most elements' outer s, or in no orbital, as between the atoms. At the conduction-band bottom it is so large that the named shells are a poor description.", "The remaining notes are on the crystal's structure and ground state.", "The crystal lies 88 meV per atom above another structure of this formula, a measured one (COD 2300448) in space group R-3c."]}, "run_times": {"this_property": ["Our DFT code, r²SCAN single point with density of states (10 atoms, 256 k-points, 2,592-point k-mesh for the density of states): 16 s on 16 vCPUs (AMD EPYC)."]}}